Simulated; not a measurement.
{"material": "amorphous Sn₀.₅Ti₀.₅O₁.₄₅N₀.₃₆ on GaN", "family": "amorphous insulators on GaN and silicon carbide", "design": {"channel": "GaN", "host": "Ti", "guest": "Sn", "share": 0.5, "nitrogen": 0.2}, "what": "one periodic stack of amorphous Sn₀.₅Ti₀.₅O₁.₄₅N₀.₃₆ and GaN(0001), with two interfaces", "formula": "Ga120Sn20Ti20H18N136O65", "method": "Quenched from the melt with the learned potential PET-MAD, and partly relaxed in r²SCAN with the channel's inner planes held. The barriers use this stack's line-up, HSE06 edges for the channel, and dielectric-dependent PBE0 edges for the vibrating glass. The channel is two mirrored halves, whose backs are capped with hydrogen and face each other across a gap.", "check_against_measurements": {"summary": "Barriers for holes were compared with 18 photoemission values from three groups, mostly of simple oxides on GaN. A change of insulator within one group's values was 0.63 eV off, against 1.03 eV for predicting no change, but among the metal oxides alone it was hardly better than predicting no change. Barriers for electrons failed the same check (1.6 eV off, no better than no change), and oxynitrides, the interface's own dipole and the other properties are unchecked.", "properties": {"barrier for holes": {"bar": "missed, with an error in a change of 0.63 eV, where 0.5 was allowed and predicting no change gives 1.03", "least_change_taken_as_resolved": "0.65 eV"}}, "failed": {"barrier for electrons": "an error in a change of 1.63 eV, against a bar of 0.50 and 1.60 for predicting no change"}}, "known_limit": "Against 12 measured cases on GaN and SiC, ten of this method's conduction edges were within about 0.8 eV, as often high as low. MgO's was about 3 eV too low, and that of an oxide of Al and Ti 1.5 eV too high. So a change in the barrier for electrons between insulators was no better than predicting none.", "caveats": ["By our own rule, a cell is partly crystallised if its cations' strongest Bragg peak is over half a perfect crystal's. Glassy ones have 0.15 to 0.4 of it, and some lie between.", "The hybrid's gaps of these glasses can miss those of real films by about 2 eV either way. Silica's is 9.9 eV against a measured 8.9 (Afanas'ev and Stesmans, 2000), and MgO's barriers on GaN are 2.3 eV for holes and 0.1 for electrons, against a measured 1.2 and 2.8 (Supardan and colleagues, 2019)."], "against_photoemission": "This very pair wasn't compared. In the check's TiO₂ on GaN, the insulator's conduction edge over the channel's valence edge is 0.53 eV above one group's measured value, and the barrier for holes is 0.34 eV above one group's measured value. Nitrogen moves the valence edge, and this design may miss by another amount.", "quench_ps": 13.8, "partly_crystallised": false, "strongest_bragg_peak_of_the_cations": 0.403, "barriers_ev": {"electrons": 0.275, "holes": -0.169}, "r2scan_gap_at_one_k_point_ev": 1.378, "largest_force_left_ev_angstrom": 0.098, "structure_from_learned_potential": {"lattice_angstrom": [[9.567, 5.524, 0.0], [-9.567, 5.524, 0.0], [0.0, 0.0, 46.599]], "sites_fractional": [["Ga", 0.9972, 0.498, 0.6017], ["Ga", 0.1641, 0.8314, 0.601], ["Ga", 0.998, 0.0003, 0.6004], ["Ga", 0.1606, 0.3312, 0.6021], ["Ga", 0.3276, 0.6648, 0.6026], ["Ga", 0.3281, 0.1633, 0.6031], ["Ga", 0.4966, 0.496, 0.6005], ["Ga", 0.6614, 0.8323, 0.6012], ["Ga", 0.4937, 0.9989, 0.604], ["Ga", 0.6628, 0.3312, 0.603], ["Ga", 0.8301, 0.6642, 0.5993], ["Ga", 0.8299, 0.1672, 0.6026], ["N", 0.1628, 0.6641, 0.5879], ["N", 0.3301, 0.9986, 0.5884], ["N", 0.1651, 0.1674, 0.5878], ["N", 0.3293, 0.499, 0.589], ["N", 0.4946, 0.8328, 0.5889], ["N", 0.4954, 0.3286, 0.588], ["N", 0.6631, 0.6664, 0.5876], ["N", 0.8288, 0.9992, 0.5887], ["N", 0.661, 0.1627, 0.5892], ["N", 0.8308, 0.4973, 0.5878], ["N", 0.9975, 0.8322, 0.5874], ["N", 0.996, 0.3324, 0.5877], ["Ga", 0.1662, 0.6661, 0.5463], ["Ga", 0.3336, 0.0004, 0.5467], ["Ga", 0.1674, 0.1673, 0.5464], ["Ga", 0.3325, 0.4999, 0.5467], ["Ga", 0.4989, 0.8337, 0.5468], ["Ga", 0.4995, 0.3321, 0.5465], ["Ga", 0.6661, 0.6668, 0.5459], ["Ga", 0.8328, 0.0003, 0.5465], ["Ga", 0.6656, 0.166, 0.5471], ["Ga", 0.833, 0.4989, 0.5462], ["Ga", 0.0002, 0.8334, 0.5459], ["Ga", 0.9995, 0.3332, 0.5463], ["N", 0.0, 0.5, 0.5326], ["N", 0.1667, 0.8333, 0.5326], ["N", 0.0, 0.0, 0.5326], ["N", 0.1667, 0.3333, 0.5326], ["N", 0.3333, 0.6667, 0.5326], ["N", 0.3333, 0.1667, 0.5326], ["N", 0.5, 0.5, 0.5326], ["N", 0.6667, 0.8333, 0.5326], ["N", 0.5, 0.0, 0.5326], ["N", 0.6667, 0.3333, 0.5326], ["N", 0.8333, 0.6667, 0.5326], ["N", 0.8333, 0.1667, 0.5326], ["Ga", 0.0, 0.5, 0.4906], ["Ga", 0.1667, 0.8333, 0.4906], ["Ga", 0.0, 0.0, 0.4906], ["Ga", 0.1667, 0.3333, 0.4906], ["Ga", 0.3333, 0.6667, 0.4906], ["Ga", 0.3333, 0.1667, 0.4906], ["Ga", 0.5, 0.5, 0.4906], ["Ga", 0.6667, 0.8333, 0.4906], ["Ga", 0.5, 0.0, 0.4906], ["Ga", 0.6667, 0.3333, 0.4906], ["Ga", 0.8333, 0.6667, 0.4906], ["Ga", 0.8333, 0.1667, 0.4906], ["N", 0.1667, 0.6667, 0.4769], ["N", 0.3333, 1.0, 0.4769], ["N", 0.1667, 0.1667, 0.4769], ["N", 0.3333, 0.5, 0.4769], ["N", 0.5, 0.8333, 0.4769], ["N", 0.5, 0.3333, 0.4769], ["N", 0.6667, 0.6667, 0.4769], ["N", 0.8333, 1.0, 0.4769], ["N", 0.6667, 0.1667, 0.4769], ["N", 0.8333, 0.5, 0.4769], ["N", 0.0, 0.8333, 0.4769], ["N", 1.0, 0.3333, 0.4769], ["Ga", 0.1667, 0.6667, 0.4349], ["Ga", 0.3333, 1.0, 0.4349], ["Ga", 0.1667, 0.1667, 0.4349], ["Ga", 0.3333, 0.5, 0.4349], ["Ga", 0.5, 0.8333, 0.4349], ["Ga", 0.5, 0.3333, 0.4349], ["Ga", 0.6667, 0.6667, 0.4349], ["Ga", 0.8333, 1.0, 0.4349], ["Ga", 0.6667, 0.1667, 0.4349], ["Ga", 0.8333, 0.5, 0.4349], ["Ga", 0.0, 0.8333, 0.4349], ["Ga", 1.0, 0.3333, 0.4349], ["N", 0.0, 0.5, 0.4212], ["N", 0.1667, 0.8333, 0.4212], ["N", 0.0, 0.0, 0.4212], ["N", 0.1667, 0.3333, 0.4212], ["N", 0.3333, 0.6667, 0.4212], ["N", 0.3333, 0.1667, 0.4212], ["N", 0.5, 0.5, 0.4212], ["N", 0.6667, 0.8333, 0.4212], ["N", 0.5, 0.0, 0.4212], ["N", 0.6667, 0.3333, 0.4212], ["N", 0.8333, 0.6667, 0.4212], ["N", 0.8333, 0.1667, 0.4212], ["Ga", 0.0, 0.5, 0.3792], ["Ga", 0.1667, 0.8333, 0.3792], ["Ga", 0.0, 0.0, 0.3792], ["Ga", 0.1667, 0.3333, 0.3792], ["Ga", 0.3333, 0.6667, 0.3792], ["Ga", 0.3333, 0.1667, 0.3792], ["Ga", 0.5, 0.5, 0.3792], ["Ga", 0.6667, 0.8333, 0.3792], ["Ga", 0.5, 0.0, 0.3792], ["Ga", 0.6667, 0.3333, 0.3792], ["Ga", 0.8333, 0.6667, 0.3792], ["Ga", 0.8333, 0.1667, 0.3792], ["N", 0.1667, 0.6667, 0.3654], ["N", 0.3333, 1.0, 0.3654], ["N", 0.1667, 0.1667, 0.3654], ["N", 0.3333, 0.5, 0.3654], ["N", 0.5, 0.8333, 0.3654], ["N", 0.5, 0.3333, 0.3654], ["N", 0.6667, 0.6667, 0.3654], ["N", 0.8333, 1.0, 0.3654], ["N", 0.6667, 0.1667, 0.3654], ["N", 0.8333, 0.5, 0.3654], ["N", 0.0, 0.8333, 0.3654], ["N", 1.0, 0.3333, 0.3654], ["H", 0.3333, 1.0, 0.3435], ["H", 0.1667, 0.1667, 0.3435], ["H", 0.3333, 0.5, 0.3435], ["H", 0.5, 0.8333, 0.3435], ["H", 0.6667, 0.6667, 0.3435], ["H", 0.6667, 0.1667, 0.3435], ["H", 0.8333, 0.5, 0.3435], ["H", 0.0, 0.8333, 0.3435], ["H", 1.0, 0.3333, 0.3435], ["Ga", 0.9967, 0.5018, 0.0004], ["Ga", 0.1673, 0.8367, 0.001], ["Ga", 0.9994, 0.9993, 0.0002], ["Ga", 0.1668, 0.3386, 1.0], ["Ga", 0.3353, 0.6713, 0.9991], ["Ga", 0.3329, 0.1677, 0.0001], ["Ga", 0.5, 0.5043, 0.0002], ["Ga", 0.6678, 0.8397, 0.999], ["Ga", 0.5016, 0.0028, 0.0007], ["Ga", 0.6666, 0.3354, 0.999], ["Ga", 0.8317, 0.67, 0.9997], ["Ga", 0.8335, 0.1705, 0.9998], ["N", 0.1673, 0.6682, 0.0128], ["N", 0.3351, 0.0035, 0.0144], ["N", 0.1673, 0.1704, 0.013], ["N", 0.3346, 0.5048, 0.0136], ["N", 0.5002, 0.835, 0.014], ["N", 0.4996, 0.3367, 0.013], ["N", 0.6653, 0.6711, 0.0134], ["N", 0.8331, 0.0024, 0.0142], ["N", 0.6657, 0.1706, 0.0138], ["N", 0.8306, 0.5023, 0.0138], ["N", 0.9991, 0.8323, 0.0143], ["N", 0.0009, 0.3379, 0.0143], ["Ga", 0.167, 0.6666, 0.0553], ["Ga", 0.334, 0.0007, 0.0559], ["Ga", 0.1667, 0.1672, 0.0553], ["Ga", 0.3336, 0.5008, 0.0555], ["Ga", 0.5004, 0.8332, 0.0556], ["Ga", 0.5004, 0.3338, 0.0553], ["Ga", 0.6667, 0.6677, 0.0554], ["Ga", 0.833, 0.0001, 0.0555], ["Ga", 0.6669, 0.1674, 0.0555], ["Ga", 0.8328, 0.5002, 0.0555], ["Ga", 0.9995, 0.8329, 0.0558], ["Ga", 1.0, 0.3336, 0.0557], ["N", 0.0, 0.5, 0.0695], ["N", 0.1667, 0.8333, 0.0695], ["N", 0.0, 0.0, 0.0695], ["N", 0.1667, 0.3333, 0.0695], ["N", 0.3333, 0.6667, 0.0695], ["N", 0.3333, 0.1667, 0.0695], ["N", 0.5, 0.5, 0.0695], ["N", 0.6667, 0.8333, 0.0695], ["N", 0.5, 0.0, 0.0695], ["N", 0.6667, 0.3333, 0.0695], ["N", 0.8333, 0.6667, 0.0695], ["N", 0.8333, 0.1667, 0.0695], ["Ga", 0.0, 0.5, 0.1115], ["Ga", 0.1667, 0.8333, 0.1115], ["Ga", 0.0, 0.0, 0.1115], ["Ga", 0.1667, 0.3333, 0.1115], ["Ga", 0.3333, 0.6667, 0.1115], ["Ga", 0.3333, 0.1667, 0.1115], ["Ga", 0.5, 0.5, 0.1115], ["Ga", 0.6667, 0.8333, 0.1115], ["Ga", 0.5, 0.0, 0.1115], ["Ga", 0.6667, 0.3333, 0.1115], ["Ga", 0.8333, 0.6667, 0.1115], ["Ga", 0.8333, 0.1667, 0.1115], ["N", 0.1667, 0.6667, 0.1252], ["N", 0.3333, 1.0, 0.1252], ["N", 0.1667, 0.1667, 0.1252], ["N", 0.3333, 0.5, 0.1252], ["N", 0.5, 0.8333, 0.1252], ["N", 0.5, 0.3333, 0.1252], ["N", 0.6667, 0.6667, 0.1252], ["N", 0.8333, 1.0, 0.1252], ["N", 0.6667, 0.1667, 0.1252], ["N", 0.8333, 0.5, 0.1252], ["N", 0.0, 0.8333, 0.1252], ["N", 1.0, 0.3333, 0.1252], ["Ga", 0.1667, 0.6667, 0.1672], ["Ga", 0.3333, 1.0, 0.1672], ["Ga", 0.1667, 0.1667, 0.1672], ["Ga", 0.3333, 0.5, 0.1672], ["Ga", 0.5, 0.8333, 0.1672], ["Ga", 0.5, 0.3333, 0.1672], ["Ga", 0.6667, 0.6667, 0.1672], ["Ga", 0.8333, 1.0, 0.1672], ["Ga", 0.6667, 0.1667, 0.1672], ["Ga", 0.8333, 0.5, 0.1672], ["Ga", 0.0, 0.8333, 0.1672], ["Ga", 1.0, 0.3333, 0.1672], ["N", 0.0, 0.5, 0.1809], ["N", 0.1667, 0.8333, 0.1809], ["N", 0.0, 0.0, 0.1809], ["N", 0.1667, 0.3333, 0.1809], ["N", 0.3333, 0.6667, 0.1809], ["N", 0.3333, 0.1667, 0.1809], ["N", 0.5, 0.5, 0.1809], ["N", 0.6667, 0.8333, 0.1809], ["N", 0.5, 0.0, 0.1809], ["N", 0.6667, 0.3333, 0.1809], ["N", 0.8333, 0.6667, 0.1809], ["N", 0.8333, 0.1667, 0.1809], ["Ga", 0.0, 0.5, 0.2229], ["Ga", 0.1667, 0.8333, 0.2229], ["Ga", 0.0, 0.0, 0.2229], ["Ga", 0.1667, 0.3333, 0.2229], ["Ga", 0.3333, 0.6667, 0.2229], ["Ga", 0.3333, 0.1667, 0.2229], ["Ga", 0.5, 0.5, 0.2229], ["Ga", 0.6667, 0.8333, 0.2229], ["Ga", 0.5, 0.0, 0.2229], ["Ga", 0.6667, 0.3333, 0.2229], ["Ga", 0.8333, 0.6667, 0.2229], ["Ga", 0.8333, 0.1667, 0.2229], ["N", 0.1667, 0.6667, 0.2367], ["N", 0.3333, 1.0, 0.2367], ["N", 0.1667, 0.1667, 0.2367], ["N", 0.3333, 0.5, 0.2367], ["N", 0.5, 0.8333, 0.2367], ["N", 0.5, 0.3333, 0.2367], ["N", 0.6667, 0.6667, 0.2367], ["N", 0.8333, 1.0, 0.2367], ["N", 0.6667, 0.1667, 0.2367], ["N", 0.8333, 0.5, 0.2367], ["N", 0.0, 0.8333, 0.2367], ["N", 1.0, 0.3333, 0.2367], ["H", 0.3333, 1.0, 0.2586], ["H", 0.1667, 0.1667, 0.2586], ["H", 0.3333, 0.5, 0.2586], ["H", 0.5, 0.8333, 0.2586], ["H", 0.6667, 0.6667, 0.2586], ["H", 0.6667, 0.1667, 0.2586], ["H", 0.8333, 0.5, 0.2586], ["H", 0.0, 0.8333, 0.2586], ["H", 1.0, 0.3333, 0.2586], ["Ti", 0.989, 0.6839, 0.7745], ["Sn", 0.5369, 0.8614, 0.8073], ["Sn", 0.523, 0.5707, 0.8312], ["O", 0.3503, 0.1659, 0.96], ["O", 0.1762, 0.379, 0.961], ["Sn", 0.9974, 0.8275, 0.6623], ["Ti", 0.2139, 0.7961, 0.8388], ["O", 0.9922, 0.9782, 0.9617], ["Sn", 0.8606, 0.0186, 0.9422], ["N", 0.5596, 0.6898, 0.7932], ["O", 0.7085, 0.3161, 0.8039], ["O", 0.1644, 0.5157, 0.6926], ["O", 0.4025, 0.6489, 0.7417], ["N", 0.0463, 0.2161, 0.8086], ["Ti", 0.988, 0.8351, 0.8993], ["O", 0.1531, 0.4839, 0.9126], ["O", 0.9832, 0.8307, 0.7584], ["N", 0.6752, 0.3495, 0.6428], ["O", 0.8697, 0.3712, 0.6901], ["O", 0.4808, 0.472, 0.7335], ["O", 0.4987, 0.9774, 0.9613], ["Ti", 0.6933, 0.4437, 0.7842], ["O", 0.9617, 0.0713, 0.745], ["O", 0.5147, 0.7422, 0.8476], ["O", 0.3111, 0.6752, 0.6422], ["O", 0.3332, 0.9679, 0.8611], ["O", 0.455, 0.1501, 0.6908], ["O", 0.3367, 0.3464, 0.9138], ["O", 0.8369, 0.9481, 0.8039], ["O", 0.0792, 0.6338, 0.7505], ["O", 0.7107, 0.663, 0.8531], ["Sn", 0.4959, 0.3262, 0.6658], ["Ti", 0.1573, 0.6508, 0.6696], ["O", 0.1548, 0.822, 0.6408], ["Ti", 0.8229, 0.4731, 0.6651], ["O", 0.5118, 0.4956, 0.6398], ["Ti", 0.2826, 0.9909, 0.9362], ["Sn", 0.4801, 0.8253, 0.6668], ["O", 0.5794, 0.9194, 0.7648], ["Sn", 0.7725, 0.7825, 0.7817], ["O", 0.8292, 0.6694, 0.6395], ["Ti", 0.4956, 0.8501, 0.9372], ["O", 0.5659, 0.1919, 0.8616], ["O", 0.009, 0.9952, 0.6395], ["O", 0.528, 0.4401, 0.7844], ["Sn", 0.6846, 0.5722, 0.7265], ["N", 0.9401, 0.3378, 0.7493], ["Sn", 0.325, 0.4882, 0.7103], ["N", 0.7339, 0.7777, 0.7378], ["N", 0.8365, 0.1733, 0.9602], ["O", 0.009, 0.8105, 0.8614], ["Sn", 0.0231, 0.4501, 0.873], ["O", 0.9974, 0.6557, 0.6833], ["O", 0.6619, 0.3474, 0.9588], ["Sn", 0.9912, 0.3364, 0.9379], ["Sn", 0.0399, 0.2476, 0.7662], ["Sn", 0.6595, 0.8141, 0.8792], ["N", 0.671, 0.5057, 0.6857], ["Sn", 0.1547, 0.1644, 0.6662], ["O", 0.9721, 0.6841, 0.9133], ["Ti", 0.658, 0.6776, 0.937], ["O", 0.3234, 0.334, 0.686], ["O", 0.3684, 0.139, 0.8122], ["N", 0.8053, 0.6272, 0.7996], ["O", 0.1635, 0.646, 0.8595], ["O", 0.9725, 0.4923, 0.9607], ["Sn", 0.9589, 0.9265, 0.7222], ["Ti", 0.3863, 0.1757, 0.8462], ["Ti", 0.8637, 0.0809, 0.8309], ["O", 0.2339, 0.3828, 0.7493], ["O", 0.8077, 0.8196, 0.91], ["Ti", 0.9476, 0.4692, 0.7293], ["O", 0.4893, 0.6544, 0.6868], ["Ti", 0.5671, 0.8196, 0.7345], ["N", 0.5168, 0.677, 0.9126], ["O", 0.0609, 0.7327, 0.8124], ["O", 0.4527, 0.1497, 0.9122], ["Ti", 0.474, 0.0259, 0.8887], ["O", 0.8843, 0.3934, 0.9075], ["N", 0.6672, 0.8426, 0.9569], ["O", 0.4291, 0.376, 0.8448], ["O", 0.3423, 0.8143, 0.8133], ["O", 0.0115, 0.1926, 0.6882], ["N", 0.6761, 0.0511, 0.8241], ["O", 0.5943, 0.9501, 0.8991], ["O", 0.1873, 0.8666, 0.9623], ["Ti", 0.209, 0.3066, 0.8315], ["O", 0.7986, 0.6492, 0.9605], ["Ti", 0.9719, 0.2993, 0.666], ["O", 0.8328, 0.973, 0.8621], ["Sn", 0.831, 0.5112, 0.935], ["O", 0.3174, 0.4656, 0.8059], ["N", 0.1507, 0.3653, 0.8619], ["Ti", 0.4102, 0.5092, 0.7709], ["O", 0.5853, 0.9186, 0.7023], ["O", 0.0001, 0.4974, 0.6423], ["N", 0.7995, 0.5051, 0.7489], ["O", 0.1325, 0.3118, 0.6412], ["O", 0.2995, 0.8205, 0.6853], ["Sn", 0.1544, 0.2221, 0.8921], ["Sn", 0.4951, 0.3287, 0.9349], ["O", 0.8431, 0.1861, 0.6416], ["Ti", 0.8781, 0.6552, 0.8403], ["N", 0.3239, 0.1555, 0.644], ["Sn", 0.6546, 0.6628, 0.6634], ["O", 0.8771, 0.5049, 0.8523], ["O", 0.6323, 0.8107, 0.6413], ["O", 0.8346, 0.8103, 0.686], ["O", 0.6564, 0.5004, 0.9157], ["N", 0.1291, 0.9852, 0.6911], ["O", 0.4675, 0.9798, 0.6441], ["O", 0.3517, 0.8869, 0.9152], ["N", 0.9763, 0.1668, 0.9118], ["O", 0.4927, 0.5051, 0.9588], ["Sn", 0.3293, 0.5167, 0.9325], ["O", 0.8779, 0.2624, 0.8501], ["Ti", 0.3311, 0.0073, 0.672], ["Ti", 0.7089, 0.2248, 0.8365], ["O", 0.1512, 0.9922, 0.9111], ["O", 0.3601, 0.685, 0.9582], ["O", 0.2026, 0.1495, 0.8567]]}, "structure_after_r2scan": {"lattice_angstrom": [[9.567, 5.524, 0.0], [-9.567, 5.524, 0.0], [0.0, 0.0, 46.599]], "sites_fractional": [["Ga", 0.9998, 0.4982, 0.6017], ["Ga", 0.1668, 0.8322, 0.6012], ["Ga", 0.0001, 0.0005, 0.6006], ["Ga", 0.1625, 0.3308, 0.6025], ["Ga", 0.3299, 0.6651, 0.6029], ["Ga", 0.3301, 0.1633, 0.6034], ["Ga", 0.4983, 0.4959, 0.6008], ["Ga", 0.6634, 0.832, 0.6013], ["Ga", 0.4961, 0.9986, 0.6039], ["Ga", 0.6655, 0.3315, 0.6031], ["Ga", 0.8325, 0.6644, 0.5992], ["Ga", 0.8317, 0.1669, 0.6028], ["N", 0.1652, 0.6648, 0.5882], ["N", 0.3326, 0.999, 0.5885], ["N", 0.1669, 0.1675, 0.588], ["N", 0.331, 0.499, 0.5893], ["N", 0.4968, 0.8326, 0.589], ["N", 0.4977, 0.329, 0.5882], ["N", 0.6651, 0.6662, 0.5879], ["N", 0.8308, 0.9991, 0.5889], ["N", 0.6633, 0.1629, 0.5893], ["N", 0.8333, 0.4976, 0.5879], ["N", 0.9999, 0.8326, 0.5875], ["N", 0.9979, 0.3322, 0.588], ["Ga", 0.1665, 0.6663, 0.5464], ["Ga", 0.3339, 0.0006, 0.5467], ["Ga", 0.1677, 0.1675, 0.5465], ["Ga", 0.3325, 0.4998, 0.5469], ["Ga", 0.4991, 0.8337, 0.5468], ["Ga", 0.4996, 0.3321, 0.5466], ["Ga", 0.6663, 0.6667, 0.546], ["Ga", 0.833, 0.0004, 0.5466], ["Ga", 0.6659, 0.166, 0.5471], ["Ga", 0.8333, 0.4989, 0.5462], ["Ga", 0.0006, 0.8336, 0.5459], ["Ga", 0.9998, 0.3331, 0.5464], ["N", 0.0, 0.5, 0.5326], ["N", 0.1667, 0.8333, 0.5326], ["N", 0.0, 0.0, 0.5326], ["N", 0.1667, 0.3333, 0.5326], ["N", 0.3333, 0.6667, 0.5326], ["N", 0.3333, 0.1667, 0.5326], ["N", 0.5, 0.5, 0.5326], ["N", 0.6667, 0.8333, 0.5326], ["N", 0.5, 0.0, 0.5326], ["N", 0.6667, 0.3333, 0.5326], ["N", 0.8333, 0.6667, 0.5326], ["N", 0.8333, 0.1667, 0.5326], ["Ga", 0.0, 0.5, 0.4906], ["Ga", 0.1667, 0.8333, 0.4906], ["Ga", 0.0, 0.0, 0.4906], ["Ga", 0.1667, 0.3333, 0.4906], ["Ga", 0.3333, 0.6667, 0.4906], ["Ga", 0.3333, 0.1667, 0.4906], ["Ga", 0.5, 0.5, 0.4906], ["Ga", 0.6667, 0.8333, 0.4906], ["Ga", 0.5, 0.0, 0.4906], ["Ga", 0.6667, 0.3333, 0.4906], ["Ga", 0.8333, 0.6667, 0.4906], ["Ga", 0.8333, 0.1667, 0.4906], ["N", 0.1667, 0.6667, 0.4769], ["N", 0.3333, 1.0, 0.4769], ["N", 0.1667, 0.1667, 0.4769], ["N", 0.3333, 0.5, 0.4769], ["N", 0.5, 0.8333, 0.4769], ["N", 0.5, 0.3333, 0.4769], ["N", 0.6667, 0.6667, 0.4769], ["N", 0.8333, 1.0, 0.4769], ["N", 0.6667, 0.1667, 0.4769], ["N", 0.8333, 0.5, 0.4769], ["N", 0.0, 0.8333, 0.4769], ["N", 1.0, 0.3333, 0.4769], ["Ga", 0.1667, 0.6667, 0.4349], ["Ga", 0.3333, 1.0, 0.4349], ["Ga", 0.1667, 0.1667, 0.4349], ["Ga", 0.3333, 0.5, 0.4349], ["Ga", 0.5, 0.8333, 0.4349], ["Ga", 0.5, 0.3333, 0.4349], ["Ga", 0.6667, 0.6667, 0.4349], ["Ga", 0.8333, 1.0, 0.4349], ["Ga", 0.6667, 0.1667, 0.4349], ["Ga", 0.8333, 0.5, 0.4349], ["Ga", 0.0, 0.8333, 0.4349], ["Ga", 1.0, 0.3333, 0.4349], ["N", 0.0, 0.5, 0.4212], ["N", 0.1667, 0.8333, 0.4212], ["N", 0.0, 0.0, 0.4212], ["N", 0.1667, 0.3333, 0.4212], ["N", 0.3333, 0.6667, 0.4212], ["N", 0.3333, 0.1667, 0.4212], ["N", 0.5, 0.5, 0.4212], ["N", 0.6667, 0.8333, 0.4212], ["N", 0.5, 0.0, 0.4212], ["N", 0.6667, 0.3333, 0.4212], ["N", 0.8333, 0.6667, 0.4212], ["N", 0.8333, 0.1667, 0.4212], ["Ga", 0.0, 0.5, 0.3792], ["Ga", 0.1667, 0.8333, 0.3792], ["Ga", 0.0, 0.0, 0.3792], ["Ga", 0.1667, 0.3333, 0.3792], ["Ga", 0.3333, 0.6667, 0.3792], ["Ga", 0.3333, 0.1667, 0.3792], ["Ga", 0.5, 0.5, 0.3792], ["Ga", 0.6667, 0.8333, 0.3792], ["Ga", 0.5, 0.0, 0.3792], ["Ga", 0.6667, 0.3333, 0.3792], ["Ga", 0.8333, 0.6667, 0.3792], ["Ga", 0.8333, 0.1667, 0.3792], ["N", 0.1667, 0.6667, 0.3654], ["N", 0.3333, 1.0, 0.3654], ["N", 0.1667, 0.1667, 0.3654], ["N", 0.3333, 0.5, 0.3654], ["N", 0.5, 0.8333, 0.3654], ["N", 0.5, 0.3333, 0.3654], ["N", 0.6667, 0.6667, 0.3654], ["N", 0.8333, 1.0, 0.3654], ["N", 0.6667, 0.1667, 0.3654], ["N", 0.8333, 0.5, 0.3654], ["N", 0.0, 0.8333, 0.3654], ["N", 1.0, 0.3333, 0.3654], ["H", 0.3333, 1.0, 0.3435], ["H", 0.1667, 0.1667, 0.3435], ["H", 0.3333, 0.5, 0.3435], ["H", 0.5, 0.8333, 0.3435], ["H", 0.6667, 0.6667, 0.3435], ["H", 0.6667, 0.1667, 0.3435], ["H", 0.8333, 0.5, 0.3435], ["H", 0.0, 0.8333, 0.3435], ["H", 1.0, 0.3333, 0.3435], ["Ga", 0.9989, 0.5004, 0.0005], ["Ga", 0.1693, 0.8359, 0.001], ["Ga", 0.0011, 0.9982, 0.0006], ["Ga", 0.1689, 0.3377, 0.0001], ["Ga", 0.3374, 0.6694, 0.9991], ["Ga", 0.335, 0.1661, 0.0], ["Ga", 0.5015, 0.5021, 0.0003], ["Ga", 0.6699, 0.838, 0.9991], ["Ga", 0.5036, 0.0008, 0.0007], ["Ga", 0.6685, 0.3341, 0.9992], ["Ga", 0.8337, 0.6681, 0.0001], ["Ga", 0.8358, 0.1694, 0.0], ["N", 0.1695, 0.6673, 0.0127], ["N", 0.3373, 0.0023, 0.0143], ["N", 0.1695, 0.1694, 0.013], ["N", 0.3368, 0.5036, 0.0136], ["N", 0.5019, 0.8333, 0.014], ["N", 0.5015, 0.3352, 0.013], ["N", 0.667, 0.6691, 0.0134], ["N", 0.8347, 0.001, 0.0144], ["N", 0.6675, 0.1691, 0.0137], ["N", 0.8327, 0.5009, 0.0139], ["N", 0.0011, 0.831, 0.0143], ["N", 0.0032, 0.337, 0.0144], ["Ga", 0.1673, 0.6666, 0.0552], ["Ga", 0.3343, 0.0006, 0.0559], ["Ga", 0.167, 0.1672, 0.0553], ["Ga", 0.3338, 0.5008, 0.0555], ["Ga", 0.5005, 0.8331, 0.0556], ["Ga", 0.5005, 0.3336, 0.0553], ["Ga", 0.6668, 0.6675, 0.0554], ["Ga", 0.8331, 1.0, 0.0556], ["Ga", 0.6669, 0.1672, 0.0555], ["Ga", 0.833, 0.5, 0.0556], ["Ga", 0.9998, 0.8327, 0.0558], ["Ga", 0.0002, 0.3336, 0.0557], ["N", 0.0, 0.5, 0.0695], ["N", 0.1667, 0.8333, 0.0695], ["N", 0.0, 0.0, 0.0695], ["N", 0.1667, 0.3333, 0.0695], ["N", 0.3333, 0.6667, 0.0695], ["N", 0.3333, 0.1667, 0.0695], ["N", 0.5, 0.5, 0.0695], ["N", 0.6667, 0.8333, 0.0695], ["N", 0.5, 0.0, 0.0695], ["N", 0.6667, 0.3333, 0.0695], ["N", 0.8333, 0.6667, 0.0695], ["N", 0.8333, 0.1667, 0.0695], ["Ga", 0.0, 0.5, 0.1115], ["Ga", 0.1667, 0.8333, 0.1115], ["Ga", 0.0, 0.0, 0.1115], ["Ga", 0.1667, 0.3333, 0.1115], ["Ga", 0.3333, 0.6667, 0.1115], ["Ga", 0.3333, 0.1667, 0.1115], ["Ga", 0.5, 0.5, 0.1115], ["Ga", 0.6667, 0.8333, 0.1115], ["Ga", 0.5, 0.0, 0.1115], ["Ga", 0.6667, 0.3333, 0.1115], ["Ga", 0.8333, 0.6667, 0.1115], ["Ga", 0.8333, 0.1667, 0.1115], ["N", 0.1667, 0.6667, 0.1252], ["N", 0.3333, 1.0, 0.1252], ["N", 0.1667, 0.1667, 0.1252], ["N", 0.3333, 0.5, 0.1252], ["N", 0.5, 0.8333, 0.1252], ["N", 0.5, 0.3333, 0.1252], ["N", 0.6667, 0.6667, 0.1252], ["N", 0.8333, 1.0, 0.1252], ["N", 0.6667, 0.1667, 0.1252], ["N", 0.8333, 0.5, 0.1252], ["N", 0.0, 0.8333, 0.1252], ["N", 1.0, 0.3333, 0.1252], ["Ga", 0.1667, 0.6667, 0.1672], ["Ga", 0.3333, 1.0, 0.1672], ["Ga", 0.1667, 0.1667, 0.1672], ["Ga", 0.3333, 0.5, 0.1672], ["Ga", 0.5, 0.8333, 0.1672], ["Ga", 0.5, 0.3333, 0.1672], ["Ga", 0.6667, 0.6667, 0.1672], ["Ga", 0.8333, 1.0, 0.1672], ["Ga", 0.6667, 0.1667, 0.1672], ["Ga", 0.8333, 0.5, 0.1672], ["Ga", 0.0, 0.8333, 0.1672], ["Ga", 1.0, 0.3333, 0.1672], ["N", 0.0, 0.5, 0.1809], ["N", 0.1667, 0.8333, 0.1809], ["N", 0.0, 0.0, 0.1809], ["N", 0.1667, 0.3333, 0.1809], ["N", 0.3333, 0.6667, 0.1809], ["N", 0.3333, 0.1667, 0.1809], ["N", 0.5, 0.5, 0.1809], ["N", 0.6667, 0.8333, 0.1809], ["N", 0.5, 0.0, 0.1809], ["N", 0.6667, 0.3333, 0.1809], ["N", 0.8333, 0.6667, 0.1809], ["N", 0.8333, 0.1667, 0.1809], ["Ga", 0.0, 0.5, 0.2229], ["Ga", 0.1667, 0.8333, 0.2229], ["Ga", 0.0, 0.0, 0.2229], ["Ga", 0.1667, 0.3333, 0.2229], ["Ga", 0.3333, 0.6667, 0.2229], ["Ga", 0.3333, 0.1667, 0.2229], ["Ga", 0.5, 0.5, 0.2229], ["Ga", 0.6667, 0.8333, 0.2229], ["Ga", 0.5, 0.0, 0.2229], ["Ga", 0.6667, 0.3333, 0.2229], ["Ga", 0.8333, 0.6667, 0.2229], ["Ga", 0.8333, 0.1667, 0.2229], ["N", 0.1667, 0.6667, 0.2367], ["N", 0.3333, 1.0, 0.2367], ["N", 0.1667, 0.1667, 0.2367], ["N", 0.3333, 0.5, 0.2367], ["N", 0.5, 0.8333, 0.2367], ["N", 0.5, 0.3333, 0.2367], ["N", 0.6667, 0.6667, 0.2367], ["N", 0.8333, 1.0, 0.2367], ["N", 0.6667, 0.1667, 0.2367], ["N", 0.8333, 0.5, 0.2367], ["N", 0.0, 0.8333, 0.2367], ["N", 1.0, 0.3333, 0.2367], ["H", 0.3333, 1.0, 0.2586], ["H", 0.1667, 0.1667, 0.2586], ["H", 0.3333, 0.5, 0.2586], ["H", 0.5, 0.8333, 0.2586], ["H", 0.6667, 0.6667, 0.2586], ["H", 0.6667, 0.1667, 0.2586], ["H", 0.8333, 0.5, 0.2586], ["H", 0.0, 0.8333, 0.2586], ["H", 1.0, 0.3333, 0.2586], ["Ti", 0.9966, 0.6775, 0.7749], ["Sn", 0.5452, 0.8505, 0.807], ["Sn", 0.5321, 0.5601, 0.8308], ["O", 0.3557, 0.162, 0.96], ["O", 0.1807, 0.3778, 0.9611], ["Sn", 0.0032, 0.8288, 0.6621], ["Ti", 0.225, 0.7883, 0.8382], ["O", 0.9941, 0.9734, 0.9623], ["Sn", 0.8641, 0.015, 0.9423], ["N", 0.5704, 0.6826, 0.7936], ["O", 0.7205, 0.315, 0.8048], ["O", 0.1742, 0.5183, 0.6934], ["O", 0.4139, 0.647, 0.7426], ["N", 0.0531, 0.2107, 0.8093], ["Ti", 0.9913, 0.8308, 0.8998], ["O", 0.1582, 0.4826, 0.9125], ["O", 0.9913, 0.8195, 0.7568], ["N", 0.6803, 0.3484, 0.6431], ["O", 0.8779, 0.3726, 0.69], ["O", 0.489, 0.4678, 0.7344], ["O", 0.5032, 0.9723, 0.9615], ["Ti", 0.6988, 0.4353, 0.784], ["O", 0.9756, 0.0634, 0.7474], ["O", 0.5194, 0.729, 0.8475], ["O", 0.3169, 0.6758, 0.6428], ["O", 0.3373, 0.9579, 0.861], ["O", 0.4582, 0.1454, 0.6907], ["O", 0.3397, 0.3385, 0.9142], ["O", 0.8512, 0.9361, 0.8059], ["O", 0.0811, 0.6152, 0.7521], ["O", 0.7168, 0.6526, 0.8531], ["Sn", 0.5014, 0.325, 0.6659], ["Ti", 0.1633, 0.6498, 0.6703], ["O", 0.1632, 0.827, 0.6411], ["Ti", 0.8309, 0.4729, 0.6644], ["O", 0.5159, 0.4949, 0.6401], ["Ti", 0.2873, 0.9888, 0.936], ["Sn", 0.4865, 0.8236, 0.667], ["O", 0.5932, 0.9152, 0.7647], ["Sn", 0.7824, 0.7763, 0.7817], ["O", 0.8357, 0.6678, 0.6396], ["Ti", 0.5001, 0.8448, 0.9374], ["O", 0.5717, 0.1822, 0.8618], ["O", 0.0144, 0.9957, 0.6398], ["O", 0.5335, 0.4326, 0.7861], ["Sn", 0.692, 0.5697, 0.7263], ["N", 0.9367, 0.3217, 0.7498], ["Sn", 0.3336, 0.4875, 0.711], ["N", 0.7419, 0.7743, 0.7382], ["N", 0.8443, 0.1711, 0.9606], ["O", 0.0115, 0.8052, 0.8621], ["Sn", 0.0307, 0.4433, 0.8729], ["O", 0.0038, 0.6569, 0.6832], ["O", 0.6658, 0.3438, 0.959], ["Sn", 0.9966, 0.3322, 0.9377], ["Sn", 0.0471, 0.243, 0.767], ["Sn", 0.6623, 0.8038, 0.8792], ["N", 0.6767, 0.5038, 0.6857], ["Sn", 0.1599, 0.1636, 0.6667], ["O", 0.9808, 0.6838, 0.915], ["Ti", 0.6635, 0.6733, 0.9377], ["O", 0.329, 0.3325, 0.6868], ["O", 0.3827, 0.1318, 0.8121], ["N", 0.8148, 0.62, 0.7994], ["O", 0.1752, 0.6399, 0.8593], ["O", 0.9744, 0.4869, 0.9609], ["Sn", 0.9635, 0.9221, 0.7221], ["Ti", 0.393, 0.1665, 0.8462], ["Ti", 0.8717, 0.0717, 0.8315], ["O", 0.2405, 0.3818, 0.7498], ["O", 0.8103, 0.8105, 0.9102], ["Ti", 0.9477, 0.4566, 0.7305], ["O", 0.4976, 0.654, 0.6877], ["Ti", 0.5763, 0.8173, 0.7341], ["N", 0.5213, 0.672, 0.913], ["O", 0.0694, 0.7284, 0.8129], ["O", 0.4573, 0.1441, 0.9122], ["Ti", 0.4783, 0.0174, 0.8887], ["O", 0.8907, 0.3896, 0.9076], ["N", 0.6717, 0.8386, 0.9572], ["O", 0.4335, 0.3672, 0.8455], ["O", 0.3516, 0.8053, 0.8124], ["O", 0.0164, 0.1919, 0.6889], ["N", 0.6825, 0.0384, 0.8241], ["O", 0.5984, 0.9428, 0.899], ["O", 0.1927, 0.8665, 0.9623], ["Ti", 0.2157, 0.3004, 0.8321], ["O", 0.7999, 0.6439, 0.9607], ["Ti", 0.9747, 0.2957, 0.6662], ["O", 0.8383, 0.9663, 0.8635], ["Sn", 0.8359, 0.5061, 0.9348], ["O", 0.3245, 0.4595, 0.8064], ["N", 0.1538, 0.3529, 0.8629], ["Ti", 0.4182, 0.5043, 0.7716], ["O", 0.5903, 0.9185, 0.7023], ["O", 0.0045, 0.4975, 0.6423], ["N", 0.8001, 0.4941, 0.7483], ["O", 0.136, 0.3106, 0.6418], ["O", 0.3058, 0.8197, 0.6859], ["Sn", 0.1587, 0.2064, 0.8924], ["Sn", 0.5004, 0.3238, 0.9346], ["O", 0.8446, 0.183, 0.642], ["Ti", 0.888, 0.6515, 0.8405], ["N", 0.3287, 0.1566, 0.6444], ["Sn", 0.661, 0.661, 0.6633], ["O", 0.8922, 0.5061, 0.8536], ["O", 0.6364, 0.809, 0.6416], ["O", 0.8388, 0.8085, 0.6858], ["O", 0.6619, 0.4953, 0.9158], ["N", 0.1314, 0.9837, 0.6917], ["O", 0.4731, 0.9785, 0.6443], ["O", 0.3561, 0.8829, 0.9155], ["N", 0.9846, 0.163, 0.9125], ["O", 0.4963, 0.5008, 0.9588], ["Sn", 0.3333, 0.5114, 0.9319], ["O", 0.8789, 0.2528, 0.8505], ["Ti", 0.3385, 0.0043, 0.6712], ["Ti", 0.7119, 0.2111, 0.8361], ["O", 0.1545, 0.9939, 0.9111], ["O", 0.3671, 0.6806, 0.9584], ["O", 0.2086, 0.1402, 0.8562]]}, "definitions": "The barrier for holes is the channel's valence edge less the insulator's, and that for electrons is the insulator's conduction edge less the channel's. By our own rule, the glass's valence edge passes over one filled level for every 20 anions, which in oxides usually puts it 0.2 to 0.7 eV under the highest, and with nitrogen can put it further. Its conduction edge passes over up to as many empty levels that are spread over fewer than ten atoms.", "run_times": ["r²SCAN and HSE06 on the channel's crystal (4 atoms): 11 s on 16 vCPUs (Intel Xeon).", "melt, quench and vibrations of the glass with PET-MAD, 6 runs (107 atoms): 877 to 2,845 s each on 4 vCPUs (AMD EPYC, Intel Xeon).", "r²SCAN relaxation of the glass in the DFT code, 6 runs (107 atoms): 274 to 1,668 s each on 16 vCPUs (AMD EPYC, Intel Xeon).", "levels of the glass in the DFT code, once with HSE06 and twice with dielectric-dependent PBE0, 6 runs (107 atoms): 598 to 853 s each on 16 vCPUs (Intel Xeon).", "melt and quench of the insulator on the channel with PET-MAD, 10 runs (289 atoms): 1,271 to 1,899 s each on 16 vCPUs (AMD EPYC).", "r²SCAN relaxation of the stack in the DFT code, 10 runs (379 atoms): 464 to 1,783 s each on 16 vCPUs (AMD EPYC, Intel Xeon)."]}